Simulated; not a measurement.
{"formula": "SrZnAsF", "space_group": "P4/nmm", "property": "lattice thermal conductivity", "of": {"temperature_K": 600}, "method": {"name": "the phonons' Boltzmann equation with three-phonon, four-phonon and isotope scattering, and wave-like tunnelling between branches, on forces from r²SCAN", "program": "The DFT code, phono3py 4.13 and FourPhonon 1.3, with our own scripts for the force constants", "known_error": "In our tests near 300 K, some in PBEsol, crystals that were too anharmonic for this method or had imaginary modes came out at 0.3 to 4 times the measured value."}, "notes": ["The crystal is taken as perfectly ordered, and any mixing of its elements on one kind of site, as in a solid solution, would usually lower the conductivity, and greatly if their masses differ widely.", "Wavevectors q are in the reciprocal axes of the conventional cell."], "caution": "Some of these results are doubtful; see the notes after them.", "structure": {"origin_choice": 2, "cell": {"a": 4.099, "c": 9.124}, "sites": [["Sr", "2c", 0.25, 0.25, 0.3468], ["Zn", "2a", 0.75, 0.25, 0], ["As", "2c", 0.25, 0.25, 0.8318], ["F", "2b", 0.75, 0.25, 0.5]], "relaxed_in": "r²SCAN", "starting_structure": "a calculated one from the Materials Project"}, "values": {"conductivity_W_per_m_K": null}, "ground_state": {"method": "r²SCAN", "program": "dft", "energy_above_hull_meV_per_atom": 0, "magnetic_order": "none"}, "notes_on_the_results": {"notes": ["The conductivity isn't settled, since in displacements as large as thermal motion's at 600 K the cubic forces are 31.3% of the harmonic ones, and we trust force constants of the lattice at rest only up to 30%. Its phonons' widths are on average 5.1% of their frequencies. The fitted force constants give no imaginary phonon.", "The solution itself came to 2.09 W/(m K), as a mean over directions. That and the figures below may be far off, and count as no values. In our tests, crystals that were too anharmonic mostly came out at 0.4 to 0.9 times their measured conductivities, but CuI at 4 times. The force constants were fitted to the forces in 90 randomly displaced supercells, with Born charges found by perturbation theory with r²SCAN.", "By direction, the solution came to 2.39 W/(m K) in the plane of a and b, and 1.50 along c.", "The heat capacity is 2.13 MJ/(m³ K). In displacements as large as classical thermal motion's, the cubic forces are 31% of the harmonic ones. The strongest bonds set that figure, which says little of a loosely held atom. Over all the modes, most of which carry little heat, the phonons' widths are on average 5.1% of their frequencies. Four-phonon collisions make 13% of the scattering of those that carry the heat.", "Half of the heat is carried by phonons below 52 cm⁻¹, and nine tenths below 149, in a spectrum that reaches 375. Half is carried by free paths of over 11 nm, in modes that hold 1.4% of the heat capacity. Half is carried by phonons that are faster than 2.3 km/s, and half by those that live longer than 4.0 ps. These medians follow whichever modes still carry the heat, so more scattering can raise them.", "By frequency, in steps of 50 cm⁻¹ from zero, the shares of the heat are 48, 35, 7, 2, 3 and 3%, with 2% above 300. By branch, counted from the lowest at each wavevector, the first 6 carry 21, 21, 27, 5, 5 and 4%, and the other 18 together 18%.", "These are the 8 modes with the largest shares of the heat on this mesh of 1,183 wavevectors, each with its number of equivalent wavevectors, its frequency, speed and lifetime, and their joint share: branch 3 at q = (1/13, 0, 0), ×4, 31 cm⁻¹, 4.9 km/s, 23 ps, 5.2%; branch 3 at q = (0, 0, 1/7), ×2, 19 cm⁻¹, 3.7 km/s, 89 ps, 4.6%; branch 2 at q = (1/13, 0, 1/7), ×8, 19 cm⁻¹, 2.3 km/s, 42 ps, 3.4%; branch 3 at q = (1/13, 0, 1/7), ×8, 37 cm⁻¹, 4.5 km/s, 9.3 ps, 3.0%; branch 3 at q = (1/13, 1/13, 0), ×4, 38 cm⁻¹, 4.2 km/s, 14 ps, 2.0%; branch 3 at q = (1/13, 1/13, 1/7), ×8, 44 cm⁻¹, 4.0 km/s, 7.8 ps, 1.8%; branch 1 at q = (1/13, 0, 0), ×4, 13 cm⁻¹, 2.1 km/s, 39 ps, 1.7%; branch 2 at q = (1/13, 1/13, 0), ×4, 27 cm⁻¹, 2.9 km/s, 20 ps, 1.4%. The modes nearest Γ also stand for the longer waves that the mesh misses, so their shares, and those of the lowest frequencies, depend on the mesh.", "It would be 16% higher without four-phonon scattering, the same with one isotope of each element, and 2% lower by relaxation times, which treat every collision as resisting the flow. Tunnelling between modes gives 10% of it, or 0.21 W/(m K), which is left out of the shares of the heat above. Our own correction for the longest sound waves, which phono3py's mesh samples poorly, gives 10% of the conductivity. In grains of 100 nm, whose walls scatter every phonon, it is 1.70 W/(m K), or 81% as much. Of the heat in those grains, tunnelling aside, half is carried below 63 cm⁻¹ and nine tenths below 214, and the lowest three branches carry 61%. With the bulk crystal's tunnelling, the conductivity within such a grain is 2.02 W/(m K) along a, 2.02 along b and 1.08 along c. Tunnelling isn't calculated again for the mean values without four-phonon scattering, with one isotope of each element and in grains, but is held at 0.21 W/(m K).", "By the fitted force constants, the lowest optical mode at Γ is 73 cm⁻¹, moving the atoms mostly perpendicular to c, with 45% of its kinetic energy on Sr, 36% on Zn and 10% on As; and the lowest mode of the waves that double the cell, at Z, is 43 cm⁻¹, moving the atoms mostly perpendicular to c, with 56% of its kinetic energy on Zn and 40% on As.", "At 600 K its phonons are strongly damped. Heat then also shifts their frequencies, which is left out, and can change the value by a third or more.", "A separate calculation of its harmonic spectrum, by frozen waves, found no imaginary mode at its own wavevectors.", "The remaining notes are on the crystal's structure and ground state.", "At its size, the gap in r²SCAN is typically 20 to 40% too narrow, by our tests, and can be under half the real one."]}, "run_times": {"this_property": ["Drawing of randomly displaced supercells: 2 s on 4 vCPUs (AMD EPYC).", "r²SCAN single point, 82 runs: from 15 s (24 atoms, 12 k-points) to 47 s (40 atoms, 2×2×2 k-mesh) on 4 vCPUs (AMD EPYC), summing to 37 min.", "r²SCAN single point, 12 runs: from 13 s (24 atoms, 36 k-points) to 27 s (40 atoms, 16 k-points) on 16 vCPUs (AMD EPYC), summing to 3.6 min.", "r²SCAN DFPT permittivity and Born charges with their ground state (8 atoms, 144 k-points, 1,152-point k-mesh for the density and further k-points of its own for the field's response): 59 s on 16 vCPUs (AMD EPYC).", "phono3py and FourPhonon, phonon Boltzmann transport with three-phonon scattering and randomly sampled four-phonon processes, after a fit of force constants to given forces (8 atoms, 1,183 three-phonon q-points): 2.4 min on 16 vCPUs (AMD EPYC).", "Together these used 4.3 vCPU-hours."]}}